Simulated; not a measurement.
{"formula": "La2CoAg", "space_group": "Amm2", "property": "electric field gradients and quadrupole couplings", "method": {"name": "r²SCAN", "program": "dft", "known_error": "In our tests on 74 crystals, none a known magnet or with a U, 83 quadrupole couplings lay typically 10% from the measured ones, but small ones can be far off, and in four salts with nearly degenerate d orbitals Fe's Mössbauer splittings were mostly 1.6 to 3 times too large."}, "notes": ["The gradients are for atoms at rest. Vzz is the tensor's principal value of largest size. A coupling is the size of eQVzz/h, for the isotope's tabulated quadrupole moment Q (Stone, IAEA, INDC(NDS)-0833, 2021). A site's number counts its element's sites in the structure's order.", "The gradients are those of the magnetic state, whose order, uneven filling of the orbitals or slight distortion can give a site a gradient or an asymmetry that the structure's symmetry forbids. Where it makes a site's atoms differ, the largest is given. An NQR line leaves out the hyperfine field of that order, which would split it.", "The remaining notes are on the crystal's structure and ground state.", "r²SCAN puts the magnetic metals Cr, Fe and Co too low in energy beside many of their compounds, so one that has been made can seem unstable, most of all where that element is among its competing phases.", "r²SCAN can give a metal moments that are too large, or that the real one lacks, and can choose the wrong order."], "caution": "Some of these results are doubtful; see the notes after them.", "structure": {"cell": {"a": 4.819, "b": 3.919, "c": 11.079}, "sites": [["La", "2a", 0, 0, 0], ["La", "2b", 0.5, 0, 0.2817], ["Co", "2a", 0, 0, 0.7243], ["Ag", "2b", 0.5, 0, 0.5689]], "relaxed_in": "r²SCAN", "starting_structure": "a guess, made by putting other elements into a known structure and scaling its cell"}, "values": {"sites": {"La1": {"Vzz_1e21_V_per_m2": -5.78, "asymmetry": 0.7, "isotope": "139La", "quadrupole_coupling_size_MHz": 28.8, "highest_NQR_line_MHz": 5.85}, "La2": {"Vzz_1e21_V_per_m2": 4.4, "asymmetry": 0.06, "isotope": "139La", "quadrupole_coupling_size_MHz": 21.9, "highest_NQR_line_MHz": 4.7}, "Co": {"Vzz_1e21_V_per_m2": 3.92, "asymmetry": 0.02, "Vzz_axis": "along b", "isotope": "59Co", "quadrupole_coupling_size_MHz": 39.8, "highest_NQR_line_MHz": 8.53}, "Ag": {"Vzz_1e21_V_per_m2": -11.6, "asymmetry": 0.37}}}, "ground_state": {"method": "r²SCAN", "program": "dft", "energy_above_hull_meV_per_atom": 126, "magnetic_order": "antiferromagnetic"}, "notes_on_the_results": {"notes": ["By Löwdin's projections, Co's d orbitals hold 7.80 electrons, and dxy + dx²−y² − (dxz + dyz)/2 − dz² is +0.09, with z along the axis of Vzz. These counts move charge from anions to cations, so they compare only between sites with like neighbours, and to about 0.03 electron. A positive imbalance makes Vzz more positive, but uneven p orbitals, which aren't counted, often outweigh it.", "At La1, La2 and Ag, a coarser mesh of k-points may change the gradient by up to a quarter, or by 0.04 × 10²¹ V/m² where it is small.", "The remaining notes are on the crystal's structure and ground state.", "Another structure of this formula, one from Alexandria in space group P2_1/m, lies 58 meV per atom below the crystal."]}, "run_times": {"this_property": ["r²SCAN single point with electric field gradients, 2 runs (8 atoms, spin-polarised): 56 s (2,160 k-points) and 1.7 min (1,029 k-points) on 16 vCPUs.", "r²SCAN single point (8 atoms, 432 k-points, spin-polarised): 18 s on 16 vCPUs (AMD EPYC).", "Together these used 47 vCPU-minutes."]}}